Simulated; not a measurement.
{"formula": "CrNbO4", "space_group": "P2/c", "property": "band gap", "method": {"name": "HSE06, without phonons or spin–orbit coupling", "program": "dft", "known_error": "In our tests on 44 magnetic insulators of 3d metals, HSE06 missed the measured gap, mostly an edge of absorption, by 0.7 eV on average, and was usually too wide."}, "notes": ["Whether the gap is direct is judged in the zone of the magnetic cell, which is twice as large as the crystal's primitive cell and folds its bands.", "Excitations within a partly filled d shell can absorb light far below this gap.", "The remaining notes are on the crystal's structure and ground state.", "r²SCAN+U can choose the wrong magnetic order, or give one to a crystal that really has none."], "structure": {"cell": {"a": 4.594, "b": 5.578, "c": 5, "beta": 91.07}, "sites": [["Cr", "2e", 0, 0.1505, 0.25], ["Nb", "2f", 0.5, 0.6783, 0.25], ["O", "4g", 0.2289, 0.1138, 0.9196], ["O", "4g", 0.2729, 0.3855, 0.4206]], "relaxed_in": "r²SCAN+U (U = 1 eV on Cr)", "starting_structure": "a calculated one from the Alexandria database"}, "values": {"band_gap_eV": 3.5, "gap_type": "indirect", "least_direct_gap_eV": 3.7, "sizes_of_the_largest_moments_within_atomic_spheres_μB": {"Cr": 2.46}}, "measured": ["Measured on CrNbO4 (alloy, P42/mnm): band gap 2.39 eV (UV-vis diffuse reflectance)."], "ground_state": {"method": "r²SCAN+U", "program": "dft", "energy_above_hull_meV_per_atom": 0, "band_gap_eV": 2.24, "magnetic_order": "antiferromagnetic"}, "run_times": {"this_property": ["HSE06 single point with band energies (24 atoms, 36 k-points, bands at 10 k-points, spin-polarised): 49 s on 16 vCPUs (AMD EPYC)."]}}